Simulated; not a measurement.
{"formula": "Cu2MgSiS4", "space_group": "Pmn2_1", "property": "point defect", "of": {"defect": "N on S's site", "site": ["S", "2a", 0, 0.6953, 0.3389]}, "method": {"name": "r²SCAN supercell at one k-point, searched from several starting structures in PBEsol, corrected for its size, and set against HSE06's band edges", "program": "VASP 6.6.1, with our DFT code for the band edges and the permittivity, and pydefect 0.10.1 for the correction", "known_error": "Twenty-four acceptors' levels were 0.26 eV from measured ones on average, and mostly too deep, and localised holes were up to 0.8 eV too deep; formation energies were 0.5 eV off for Schottky and Frenkel pairs, nearly all in halides, and a like calculation of neutral oxygen vacancies was 0.8 eV off."}, "notes": ["N₂ is taken as no richer than at 1000 K and 1 bar, and all else is at 0 K.", "The remaining notes are on the crystal's structure and ground state.", "r²SCAN puts Cu's and Ag's filled d levels too high, so such a compound's gap is typically 0.6 to 1.1 eV too narrow, and can close."], "caution": "Some of these results are doubtful; see the notes after them.", "structure": {"cell": {"a": 7.543, "b": 6.406, "c": 6.17}, "sites": [["Cu", "4b", 0.2479, 0.1766, 0], ["Mg", "2a", 0, 0.3439, 0.4897], ["Si", "2a", 0, 0.678, 0.9919], ["S", "2a", 0, 0.3587, 0.889], ["S", "2a", 0, 0.6953, 0.3389], ["S", "4b", 0.2284, 0.8379, 0.8691]], "relaxed_in": "r²SCAN", "starting_structure": "a measured one from the Crystallography Open Database"}, "values": {"host_band_gap_eV": 3.06, "stable_charges": [0, -1], "further_charges_may_be_stable": true, "transition_levels": [{"charges": "0/-1", "above_valence_band_eV": 0.77, "below_conduction_band_eV": 2.3, "kind": "hole localised at the defect"}], "formation_energy_with_fermi_level_at_valence_band_top_eV": {"0": 2.44, "-1": 3.21}, "formation_energy_with_fermi_level_in_mid_gap_eV": 1.68, "growth_for_these_energies": {"favours_the_defect": "most", "chemical_potentials_from_elements_at_0_K_eV": {"N": -1.58, "S": -0.85}, "in_equilibrium_with": ["elemental Cu", "solid Cu₃SiS₄ from Alexandria", "solid MgS from the Materials Project", "solid Si₃N₄ from the Materials Project"]}, "unpaired_electrons": {"0": 1, "-1": 0}, "capture_of_a_carrier": {"charge_before": 0, "captures": "electron", "zero_phonon_line_eV": 2.3, "relaxation_energy_eV": 0.21, "mean_phonon_energy_meV": 55, "huang_rhys_factor": null, "classical_barrier_to_nonradiative_capture_eV": 5.17, "emission_peak_if_radiative_eV": 2.09, "emission_width_at_300_K_eV": 0.29}}, "ground_state": {"method": "r²SCAN", "program": "our DFT code", "energy_above_hull_meV_per_atom": 2, "magnetic_order": "none"}, "notes_on_the_results": {"notes": ["Charges from +1 to −1 were calculated, in a supercell of 64 atoms whose images lie 11.7 Å apart. There, at one mean-value k-point, away from Γ, VASP relaxed ten defect structures with PBEsol, and then, with r²SCAN, the best at each charge that the defect held. A relaxation stops, often at its first step in the second functional, once it is predicted to gain under 4 meV more in the first or 8 meV in the second, and that gain is counted. One that runs out of steps may have up to 50 meV left. The size correction (after Kumagai and Oba) uses a static permittivity of 7.8 to 8.3 by axis. Of three sites it is on the one that is lowest at a charge of −1, by 0.03 and 0.06 eV in PBEsol. Its other charges were started only there, and on another site its levels may differ.", "Aligned by the mean electrostatic potential, HSE06's valence-band top lies 0.77 eV below r²SCAN's, and its conduction-band bottom 0.07 eV above r²SCAN's, whose gap is 2.23 eV with the supercell's settings. Unless it is said below, a deep level stays put while those edges move, so its depth changes by that edge's shift.", "At the level (0/−1) the hole is localised on and around one Cu (one with 1 N and 3 S neighbours). Its energy is taken from the orbital that it empties, in the distorted cell with that orbital filled, since r²SCAN would spread it out, and moves with the valence-band top from r²SCAN to HSE06. It isn't known whether the defect can turn positive, since no starting structure put a second hole into the first one's distortion.", "At a charge of −1, it has 1 Si at 1.67 Å, 2 Cu at 1.99 Å and 1 Mg at 2.02 Å, where S had 1 Si at 2.14 Å, 2 Cu at 2.30 Å and 1 Mg at 2.44 Å. At a charge of 0 the defect has the localised hole. 35% of its orbital is on one Cu, with 34% on another Cu and 9% on one N nearby. The first Cu's bond to N, of 2.00 Å, shortens by 0.05 Å, and its 3 bonds to S, of 2.34 to 2.51 Å, change by between −0.03 and +0.14 Å.", "These energies put the crystal 2 meV per atom above its competing phases of other formulas, which is within the functional's error, so it is taken as level with them, which narrows the chemical potentials' range or fixes them.", "At a charge of 0 the defect can capture an electron from the conduction-band bottom, which frees 2.30 eV. The atoms then move, by 2.3 amu^½ Å in mass-weighted distance, and give 0.21 eV to phonons, so the emission peaks at 2.09 eV. Of that relaxation, 0.08 eV is the correction for the cell's size, mostly for the ions' polarisation beyond it. The motion and its forces are only those within the cell. By the forces that set off that motion, the phonons' mean energy is 55 meV, and so the Huang–Rhys factor is 3.8. That makes the band 0.25 eV wide at half its height in the cold, and 0.29 eV at 300 K. The two states' parabolas cross 5.2 eV up, which is the classical barrier to capture without light. Any error in HSE06's gap passes into these energies. Stiff modes rule the phonons' mean energy, and far softer ones the atoms' motion, so that Huang–Rhys factor can't be trusted. In our tests in GaN, this method's emission peaks were 0.15 to 0.9 eV too low.", "Only the nearest neighbours are listed, so longer bonds may be left out. HSE06 often makes so wide a gap too narrow, by a few tenths of an eV or, in the widest, by over 2 eV, so levels may lie further from one edge or both than is given, and one just inside the true gap may be missed. The edges' error also passes into the formation energies of charged states, and of those with a shallow or localised carrier."]}, "run_times": {"this_property": ["Our DFT code, r²SCAN single point (16 atoms, 36 k-points): 9 s on 4 vCPUs (AMD EPYC).", "Our DFT code, HSE06 single point with band energies (16 atoms, 36 k-points, bands at 3 k-points): 84 s on 16 vCPUs (AMD EPYC).", "Our DFT code, r²SCAN single point with band energies (16 atoms, 64 k-points, bands at 4 k-points): 11 s on 4 vCPUs (AMD EPYC).", "Our DFT code, r²SCAN DFPT Γ-point phonons, permittivity and Born charges with their ground state (16 atoms, 54 k-points, further k-points of its own for the field's response): 63 s on 16 vCPUs (AMD EPYC).", "pydefect, finite-size charge corrections, 14 runs: 2 to 4 s each on 4 vCPUs (AMD EPYC), summing to 36 s.", "Its runs, timed or not, include those on the perfect crystal, and any on an element, but not those behind its hull of competing phases."]}}